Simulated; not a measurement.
{"formula": "La6AsO12", "space_group": "R-3", "property": "orbital make-up of the electronic states", "method": {"name": "r²SCAN, with Löwdin's projections of the states", "program": "our DFT code", "known_error": "In our tests on 61 crystals, our DFT code and VASP agreed within 0.05 eV on a centre and 1 point on a share nine times in ten, but another choice of orbitals often changes a share by 10 to 60% of itself, and typically moves a centre by 0.1 eV, or by 0.3 for an early metal's d and 0.7 for a metal's p."}, "notes": ["Our DFT code projects the states on free atoms' orbitals, made orthogonal by Löwdin's method, and our own script averages over energy, so counts and shares are approximate.", "A shell's centre is the mean energy of the middle 80% of its filled states, over all its element's atoms, and its marks are the means around their 10% and 90% points. Its count includes its share of the bonds, so a formally empty shell has one too.", "What a shell has below the lowest energy that is counted, as in the 2s bands of N, O and F, is left out, so its count can be short.", "Energies are from the Fermi level, and states are counted down to −12 eV, or −17 for As 4s. A shell may have gaps between its marks, so its centre is a mean and needn't be a level. Weight in a distant band can pull a mark far out, and the centre too.", "Densities of states are of both spins, and are converged to about 5%, except beside narrow peaks and in dips. Those at the Fermi level are averaged over about 0.1 eV, so beside a steep edge they take in its tail.", "The rest of the states lies in shells that aren't named, such as most elements' outer s, or in no orbital, as between the atoms. Most metals' empty p shells aren't projected on, so their neighbours' counts and shares take in part of that weight.", "The d shell of La is wide enough to take in part of the neighbours' states, so its weight in the filled states and at the Fermi level can be too high.", "The f shell of La is empty in the free atom, so its count is mixed in from other states, and its weight in the filled states and at the Fermi level depends much on the projection.", "The remaining notes are on the crystal's structure and ground state.", "r²SCAN can give a metal moments that are too large, or that the real one lacks, and can choose the wrong order."], "caution": "The crystal's structure or ground state is in some doubt; see the notes after the results.", "structure": {"cell": {"a": 10.286, "c": 9.823}, "sites": [["La", "18f", 0.049, 0.2548, 0.6519], ["As", "3a", 0, 0, 0], ["O", "18f", 0.038, 0.2293, 0.4062], ["O", "18f", 0.0405, 0.1692, 0.8962]], "relaxed_in": "r²SCAN", "starting_structure": "a calculated one from the Alexandria database"}, "values": {"filled_shells": {"La 5d": {"electrons_per_atom": 1.1, "centre_eV": -1.91, "lower_mark_eV": -3.2, "upper_mark_eV": -0.8}, "La 4f": {"electrons_per_atom": 0.2, "centre_eV": -0.97, "lower_mark_eV": -2.3, "upper_mark_eV": -0.2}, "As 4s": {"electrons_per_atom": 0.7, "centre_eV": -8.3, "lower_mark_eV": -10.2, "upper_mark_eV": -8.2}, "As 4p": {"electrons_per_atom": 1.2, "centre_eV": -4.51, "lower_mark_eV": -4.7, "upper_mark_eV": -4.3}, "O 2p": {"electrons_per_atom": 4.8, "centre_eV": -1.47, "lower_mark_eV": -3.4, "upper_mark_eV": -0.3}}, "states_at_the_fermi_level_per_eV_per_atom": 0.48, "mean_states_per_eV_per_atom_in_ranges_from_the_fermi_level": {"−1.5 to 0 eV": 1.22, "−0.3 to 0 eV": 0.94, "0 to 0.3 eV": 0.18, "0 to 1.5 eV": 0.036}, "shares_at_the_fermi_level_percent": {"O 2p": 92, "La 5d": 3, "La 4f": 2, "the rest": 3}, "states_at_the_fermi_level_per_eV_per_atom_of_its_element": {"La 5d": 0.039, "La 4f": 0.038, "As 4s": 0.0, "As 4p": 0.001, "O 2p": 0.7}}, "ground_state": {"method": "r²SCAN", "program": "our DFT code", "energy_above_hull_meV_per_atom": 119, "magnetic_order": "ferromagnetic"}, "notes_on_the_results": {"notes": ["Within 1.5 eV of the Fermi level the density of states, per eV and atom and averaged over about 0.1 eV, is highest (1.40) at −0.35 eV. It stays above half of that from −2.78 to −0.08 eV, which reaches beyond those 1.5 eV. Within 1.5 eV of the Fermi level it is lowest (0.000) at the upper end of that range.", "The remaining notes are on the crystal's structure and ground state.", "The ground state's Fermi level lies about 0.1 eV below a gap of about 3.9 eV, with 1 hole between them for every 19 atoms. The crystal's carriers and moments are those of holes in its anions' p bands. A functional without exact exchange spreads such holes too far, and so can a hybrid on the same symmetric structure. A real crystal would probably trap them, on single anions or in bonds between two, and not be a magnetic metal."]}, "run_times": {"this_property": ["Our DFT code, r²SCAN single point with density of states (19 atoms, 6×6×6 k-mesh, 10×10×10 k-mesh for the density of states, spin-polarised): 1.8 min on 16 vCPUs (AMD EPYC)."]}}